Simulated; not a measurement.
{"material": "amorphous Ta₆₅Bi₁₃Si₉Te₁₃ oxide", "family": "optical oxide films and glasses", "design": {"base": "Ta", "second": "Te", "second_percent": 13, "third": "Bi", "third_percent": 13, "fourth": "Si", "fourth_percent": 9}, "nominal_atomic_percent": {"Bi": 3.99, "O": 69.33, "Si": 2.76, "Ta": 19.94, "Te": 3.99}, "method": "The learned potential PET-MAD-S 1.6 cooled 6 melts of about 100 atoms (starting temperature 3900 to 4400 K) at 86 to 98 K/ps, with its pressure corrected to DFT's, to 45% of their starting temperature, and then to 300 K in a few ps. r²SCAN+rVV10 then relaxed each glass's atoms and volume at 0 K. Springs kept the hot anions from pairing. So fast a quench leaves more disorder than a real glass has, and the composition may really crystallise or unmix. VASP then calculated the cells in r²SCAN+rVV10 at one k-point, without spin. A cell counts as relaxed if no force is over 0.15 eV/Å. A learned potential proposes how the ions follow a strain or a field, and directions in which it slides are pinned. That can leave one cell's modulus a fifth too high. The moduli are Voigt's averages, an upper bound. Neighbours are counted within 1.32 times the cation's usual distance to its three nearest anions, and their means are over the cations. The mean bond length averages each kind of bond's median. The formation energy is from the elements' crystals and molecules, whose runs had their own cutoff and k-meshes, with no correction. The electrons' responses are plain r²SCAN's. The spectrum is of independent electrons on a finer mesh, with the empty bands raised by HSE06's shift. Tauc's line is fitted where α is 30,000 to 200,000 per cm, and no gap is given where it ends well below the cells' lowest transitions. The index is at 633 nm, from ε∞ in a finite field, with that spectrum's dispersion.", "check_against_measurements": {"summary": "Against measurements on dense films and bulk glasses of oxides and oxynitrides, this method's mean error, and its root-mean-square error in a change, were: density 1% low and 5% (45 cases); Young's modulus 18% low and 21% (29 cases); index 1% high and 3% (34 cases); dielectric constant κ 3% low and 37% (76 cases); Tauc gap 13% low and 23% (31 cases, and 1 with no value). Over amorphous materials of all sorts, they were 1% high and 2% for 50 bond lengths, and 1% high and 13% for 53 coordination numbers. No formation energy or thermal conductivity was compared.", "properties": {"density": {"bar": "met", "least_change_taken_as_resolved": "12%"}, "Young's modulus": {"bar": "missed, with an error in a change of 21% (23% among films), against a bar of 11% and 64% for predicting no change", "least_change_taken_as_resolved": "26%"}, "refractive index": {"bar": "missed, with an error in a change of 4.1% among films, against a bar of 3.5% and 19% for predicting no change", "least_change_taken_as_resolved": "7%"}, "dielectric constant κ": {"bar": "missed, with an error in a change of 37% (45% among films), against a bar of 15% and 90% for predicting no change", "least_change_taken_as_resolved": "57%"}, "Tauc gap": {"bar": "missed, with an error in a change of 23%, against a bar of 9% and 39% for predicting no change", "least_change_taken_as_resolved": "26%"}, "mean bond length": {"bar": "missed, with an error in a change of 2.7% among films, against a bar of 2% and 22% for predicting no change", "least_change_taken_as_resolved": "4%"}, "mean coordination number": {"bar": "missed, with an error in a change of 13% (15% among films), against a bar of 10% and 69% for predicting no change", "least_change_taken_as_resolved": "17%"}}}, "density_g_per_cm3": {"mean": 6.937, "standard_error": 0.087, "cells": 6}, "youngs_modulus_gpa": {"mean": 74.382, "standard_error": 3.768, "cells": 6}, "refractive_index": {"mean": 2.091, "standard_error": 0.018, "cells": 4}, "static_dielectric_constant": {"mean": 18.757, "standard_error": 1.155, "cells": 4}, "tauc_gap_ev": {"mean": 4.501, "standard_error": 0.035, "cells": 4}, "mean_coordination": {"mean": 5.238, "standard_error": 0.074, "cells": 6}, "mean_bond_length_angstrom": {"mean": 1.977, "standard_error": 0.012, "cells": 6}, "formation_energy_ev_per_atom": {"mean": -2.636, "standard_error": 0.007, "cells": 6}, "reuss_lower_bound_on_youngs_modulus_gpa": 66.604, "neighbours": {"Bi": {"O": {"number": 5.792, "median_distance_angstrom": 2.305}}, "O": {"Bi": {"number": 0.333, "median_distance_angstrom": 2.305}, "Si": {"number": 0.163, "median_distance_angstrom": 1.629}, "Ta": {"number": 1.615, "median_distance_angstrom": 1.954}, "Te": {"number": 0.208, "median_distance_angstrom": 1.907}}, "Si": {"O": {"number": 4.0, "median_distance_angstrom": 1.629}}, "Ta": {"O": {"number": 5.625, "median_distance_angstrom": 1.954}}, "Te": {"O": {"number": 3.625, "median_distance_angstrom": 1.907}}}, "spectrum": {"note": "Near and below the gap it includes the defect states that so fast a quench leaves.", "photon_energy_ev": [3.5, 4.0, 4.5, 5.0, 5.5, 6.0, 6.5, 7.0, 7.5], "epsilon_2": [0.0, 0.0, 0.05, 0.668, 2.435, 4.47, 5.6, 5.746, 5.445]}, "notes_on_the_results": {"remarks": ["HSE06's highest filled and lowest empty levels at Γ, which may be a defect's, lie 4.36, 4.39, 4.59, 4.50 eV apart in the cells. It puts the six levels on each side of the gap 0.98 eV further apart, on average, than r²SCAN does.", "Tauc's line is fitted to the cells' mean r²SCAN spectrum of independent electrons, raised by that much, where α is 30,000 to 200,000 cm⁻¹. α first reaches 10,000 cm⁻¹ at 4.65 eV and 100,000 cm⁻¹ at 5.15 eV.", "The cells' own indices are 2.113, 2.129, 2.062, 2.060, and those cells' mean density is 7.042 g/cm³."]}, "run_times": ["melt and quench on the learned potential PET-MAD-S 1.6 (with VASP's single points, to correct its pressure), 6 runs (98 to 101 atoms): 4,849 to 5,463 s each on 4 vCPUs (Intel Xeon).", "r²SCAN+rVV10 relaxation in VASP, 6 runs (98 to 101 atoms): 441 to 2,024 s each on 16 vCPUs (AMD EPYC, Intel Xeon).", "r²SCAN response to a field in VASP, 4 runs (98 to 101 atoms): 1,974 to 2,741 s each on 16 vCPUs (AMD EPYC, Intel Xeon).", "r²SCAN response to a field in VASP (again, by damped steps, as the Born charges had missed their sum rule), 4 runs (98 to 101 atoms): 2,801 to 4,637 s each on 16 vCPUs (AMD EPYC).", "r²SCAN+rVV10 force constants in VASP, 4 runs (98 to 101 atoms): 495 to 731 s each on 16 vCPUs (AMD EPYC, Intel Xeon).", "r²SCAN+rVV10 elastic constants in VASP, 6 runs (98 to 101 atoms): 940 to 1,422 s each on 16 vCPUs (AMD EPYC, Intel Xeon).", "HSE06 levels in VASP, 4 runs (98 to 101 atoms): 266 to 378 s each on 16 vCPUs (AMD EPYC, Intel Xeon).", "r²SCAN optical spectrum in VASP, 4 runs (98 to 101 atoms): 706 to 853 s each on 16 vCPUs (AMD EPYC, Intel Xeon)."]}